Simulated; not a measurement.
{"formula": "LaAu4Sn6", "space_group": "I-42m", "property": "orbital make-up of the electronic states", "method": {"name": "r²SCAN, with Löwdin's projections of the states", "program": "our DFT code", "known_error": "In our tests on 61 crystals, our DFT code and VASP agreed within 0.05 eV on a centre and 1 point on a share nine times in ten, but another choice of orbitals often changes a share by 10 to 60% of itself, and typically moves a centre by 0.1 eV, or by 0.3 for an early metal's d and 0.7 for a metal's p."}, "notes": ["Our DFT code projects the states on free atoms' orbitals, made orthogonal by Löwdin's method, and our own script averages over energy, so counts and shares are approximate.", "A shell's centre is the mean energy of the middle 80% of its filled states, over all its element's atoms, and its marks are the means around their 10% and 90% points. Its count includes its share of the bonds, so a formally empty shell has one too.", "Energies are from the Fermi level, and states are counted down to −12 eV, or −17 for La 5d, Sn 5s and Sn 5p. A shell may have gaps between its marks, so its centre is a mean and needn't be a level. Weight in a distant band can pull a mark far out, and the centre too.", "Densities of states are of both spins, and are converged to about 5%, except beside narrow peaks and in dips. Those at the Fermi level are averaged over about 0.1 eV, so beside a steep edge they take in its tail.", "The rest of the states lies in shells that aren't named, such as most elements' outer s, or in no orbital, as between the atoms. Most metals' empty p shells aren't projected on, so their neighbours' counts and shares take in part of that weight.", "The d shell of La is wide enough to take in part of the neighbours' states, so its weight in the filled states and at the Fermi level can be too high.", "The f shell of La is empty in the free atom, so its count is mixed in from other states, and its weight in the filled states and at the Fermi level depends much on the projection.", "These states are calculated without spin–orbit coupling, which would split Au 5d and Sn 5p.", "The remaining notes are on the crystal's structure and ground state.", "r²SCAN puts grey tin, the reference for Sn, about 0.1 eV per atom too far below white tin, the metal (against the real difference in Mehl et al., arXiv:2010.07168). So a metal's formation energy can be about 0.1 eV too high for each Sn atom, as our fit to measured intermetallics also finds, with a wide scatter. That changes its energy above the hull only where elemental Sn is a competing phase."], "values": {"filled_shells": {"La 5d": {"electrons_per_atom": 2.0, "centre_eV": -2.8, "lower_mark_eV": -7.0, "upper_mark_eV": -0.4}, "La 4f": {"electrons_per_atom": 0.2, "centre_eV": -2.06, "lower_mark_eV": -5.5, "upper_mark_eV": -0.2}, "Au 5d": {"electrons_per_atom": 9.6, "centre_eV": -5.21, "lower_mark_eV": -6.3, "upper_mark_eV": -4.0}, "Sn 5s": {"electrons_per_atom": 1.6, "centre_eV": -7.06, "lower_mark_eV": -9.8, "upper_mark_eV": -2.0}, "Sn 5p": {"electrons_per_atom": 2.6, "centre_eV": -3.14, "lower_mark_eV": -7.2, "upper_mark_eV": -0.6}}, "states_at_the_fermi_level_per_eV_per_atom": 0.48, "mean_states_per_eV_per_atom_in_ranges_from_the_fermi_level": {"−1.5 to 0 eV": 0.47, "−0.3 to 0 eV": 0.36, "0 to 0.3 eV": 0.3, "0 to 1.5 eV": 0.43}, "shares_at_the_fermi_level_percent": {"Sn 5p": 57, "La 5d": 13, "Sn 5s": 9, "Au 5d": 6, "La 4f": 3, "the rest": 12}, "states_at_the_fermi_level_per_eV_per_atom_of_its_element": {"La 5d": 0.7, "La 4f": 0.14, "Au 5d": 0.082, "Sn 5s": 0.077, "Sn 5p": 0.5}}, "structure": {"cell": {"a": 7.586, "c": 9.855}, "sites": [["La", "2a", 0, 0, 0], ["Au", "8i", 0.2248, 0.2248, 0.3971], ["Sn", "4c", 0, 0.5, 0], ["Sn", "8i", 0.1417, 0.1417, 0.6668]], "relaxed_in": "r²SCAN", "starting_structure": "a calculated one from the Alexandria database"}, "ground_state": {"method": "r²SCAN", "program": "our DFT code", "energy_above_hull_meV_per_atom": 85, "magnetic_order": "none"}, "notes_on_the_results": {"notes": ["Within 1.5 eV of the Fermi level the density of states, per eV and atom and averaged over about 0.1 eV, is highest (1.10) at the upper end of that range. Within 1.5 eV of the Fermi level it is lowest (0.21) at +0.25 eV."]}, "run_times": {"this_property": ["Our DFT code, r²SCAN single point with density of states (11 atoms, 7×7×7 k-mesh, 12×12×12 k-mesh for the density of states): 74 s on 16 vCPUs (Intel Xeon)."]}}